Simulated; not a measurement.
{"fragment": "Hdmap", "formula": "C5H13NO", "abbreviations": {"Hdmap": "1-dimethylamino-2-propanol, C5H13NO"}, "face": "NiSi(010)", "about": "Part of a network of reactions for the thermal atomic layer deposition of NiSi on itself. The slab was cut from the crystal at rev-vdW-DF2's lattice (a = 5.156, b = 3.364, c = 5.600 Å), and is 6.7 Å thick, with its lowest 40% of atoms held and Ni and Si outermost. In rev-vdW-DF2 its surface energy is 16% above that of the lowest face that was tried, (111), at chemical potentials midway between those of the film's equilibria with its two neighbouring solids. In rev-vdW-DF2's tests of this slab with Cl, CO and an adatom, a finer k-mesh than the energies' moved an energy of adsorption by up to 0.01 eV (0.9%), a wider cell (where the site was the same) by 0.05 eV (3.9%), and more held layers by 0.03 eV (2.3%), where the percentages are of those energies' mean size. Large adsorbates in the wide cell also shift the top atoms sideways, by up to 0.5 Å, which those tests don't cover. ", "method": "Plane-wave PAW DFT. rev-vdW-DF2 made the structures and vibrations, from starts that learned potentials proposed, and r²SCAN+rVV10, optB88-vdW and RPBE are single points on those structures. optB88-vdW is close kin to rev-vdW-DF2, so their agreement shows little, and RPBE has no dispersion, so it binds large fragments too weakly. A star marks what is adsorbed. Each fragment is alone in its cell on a clean face, where a film that grows is crowded and rough. Energies are electronic, with no zero-point energy unless they say so. The slab is Ni40Si40, with its lowest 32 atoms held, in a cell of 1.16 nm² by 25 Å, with a dipole correction. Its k-mesh is 2×2 shifted for structures and 3×3 shifted for energies, which are extrapolated from a Gaussian smearing of 0.2 eV. Each energy had a search for lower electronic states. rev-vdW-DF2's also tested for a magnet, and the other methods have spin only where it found one. Free molecules and solids were relaxed in rev-vdW-DF2 too, in cells and meshes of their own, and each method has one cutoff for them and the slab. Atoms count as bonded within 1.22 times the sum of their covalent radii plus 0.1 Å, and hollows of different stacking aren't told apart. Wavenumbers are with the slab held still, so by the reduced mass the stretch of a bond to one of its atoms is too low, by up to about half where that atom is much the lighter.", "search": "The learned potential PET-MAD relaxed 112 starts, which were made by docking it at random sites. It then tried 96 changes to the lowest. Another learned potential relaxed 144 more starts. DFT relaxed 5 of the proposed structures.", "known_errors": ["Against 9 binding energies of H, O and small molecules on Ru, Rh and Ir, derived from measurements, the mean absolute error was 0.33 eV (29% of the mean size) in rev-vdW-DF2, 0.49 (43%) in r²SCAN+rVV10, 0.33 (29%) in optB88-vdW and 0.29 (25%) in RPBE. In rev-vdW-DF2, all of them were too strong. RPBE's error is mostly that of NH₃ and two alkanes, which it binds too weakly or not at all. In rev-vdW-DF2, 7 differences between them of over 0.2 eV (0.61 on average) were 25% off, and 100% had the right sign. So rev-vdW-DF2 missed our pass mark (0.2 eV and 25%, with differences under 50% off and 85% right in sign). Trends between faces are barely tested. No measured case had a halogen, a precursor or a large ligand, or was on Mo or a compound.", "A random 75 early fragments were searched again, about three times as hard and from another seed. In rev-vdW-DF2 that found a state over 0.1 eV lower (3% of a mean formation energy) in 6 of them, by at most 0.8 eV. The larger ones among them had had about 50 to 65 starts on PET-MAD, where later ones have 112."], "first_starts_that_became_something_else_on_PET-MAD": {"CH3NH(CH3)CH2CH(CH3)O*": 6}, "adsorption_energy_eV": {"reaction": "Hdmap(g) → Hdmap*", "rev-vdW-DF2": -1.35, "r²SCAN+rVV10": -1.66, "optB88-vdW": -1.41, "RPBE": 0.1, "range": "1.76 eV, 156% of their mean size (0.31 eV without RPBE)", "signs": "differ, but only by RPBE's"}, "formation_energy_eV": {"reaction": "5 CH4(g) + H2O(g) + NH3(g) → Hdmap* + 6 H2(g)", "rev-vdW-DF2": 3.16, "r²SCAN+rVV10": 3.42, "optB88-vdW": 3.07, "RPBE": 5.73, "range": "2.66 eV, 69% of their mean size (0.35 eV without RPBE)", "signs": "agree"}, "desorption": {"about": "Whole, by detailed balance with an ideal gas, assuming that every collision sticks with no barrier, on 15 sites a nm². It may react sooner. The adsorbate's atoms vibrate harmonically on a rigid slab, with imaginary modes and those under 50 cm⁻¹ raised to that, which understates the entropy of what is loosely bound.", "°C": [200, 300, 400], "rev-vdW-DF2_zero_point_change_on_adsorbing_eV": 0.01, "free_energy_of_adsorption_at_10_Pa_eV": {"rev-vdW-DF2": [0.09, 0.38, 0.68], "r²SCAN+rVV10": [-0.22, 0.08, 0.37], "optB88-vdW": [0.03, 0.32, 0.62]}, "log10_rate_constant_per_s": {"rev-vdW-DF2": [4.8, 7.2, 8.9], "r²SCAN+rVV10": [1.6, 4.5, 6.6], "optB88-vdW": [4.2, 6.7, 8.4], "range": [3.2, 2.7, 2.3]}, "unbound_at_this_structure_or_too_weakly_bound_for_a_rate_in": ["RPBE"]}, "in_rev-vdW-DF2": {"bonded": "O to 1 Si; N to 1 Ni", "bonds_to_the_slab_Å": {"O7–Si(s)": [1.86], "N12–Ni(s)": [2.24]}, "own_bonds_Å": {"C1–C5": 1.52, "C5–O7": 1.47, "C5–C9": 1.52, "C9–N12": 1.48, "N12–C13": 1.48, "N12–C17": 1.48}, "bader_charge_e": -0.13, "bader_charges_e": {"C1": 0.02, "C5": 0.4, "O7": -1.24, "C9": 0.31, "N12": -0.92, "C13": 0.29, "C17": 0.28}, "work_function_eV": {"clean": 5.01, "with_it": 3.47}, "d_band_centre_of_the_bonded_atoms_when_clean_eV": -1.77, "largest_move_of_a_slab_atom_Å": 0.38, "wavenumbers_cm-1": "47 60 81 141 152 163 189 205 231 276 294 318 353 409 444 462 499 514 614 805 822 907 916 987 1004 1043 1069 1080 1092 1149 1165 1200 1213 1271 1299 1322 1366 1377 1387 1407 1415 1425 1427 1438 1440 1447 1452 2532 2863 2868 2875 2942 2948 2966 2986 2989 3019 3023 3028 3029", "poses_and_their_eV_above_it_on_the_structures_mesh": [["O to 1 Si; N to 1 Ni", 0.0], ["O to 1 Si; N to 1 Si", 0.02], ["O to 1 Si; N to 1 Ni", 0.03], ["O to 1 Si; N to 1 Ni", 0.06], ["O to 1 Ni; N to 1 Si", 0.12]], "structure_Å": "C1 0.00 0.00 3.80; H2 0.90 0.61 3.93; H3 0.30 -1.01 3.49; H4 -0.51 -0.08 4.77; C5 -0.93 0.62 2.78; H6 -1.84 0.00 2.64; O7 -0.23 0.63 1.49; H8 0.42 -0.16 1.34; C9 -1.27 2.06 3.11; H10 -0.40 2.69 2.84; H11 -1.40 2.13 4.21; N12 -2.48 2.64 2.47; C13 -2.56 4.04 2.94; H14 -2.61 4.07 4.05; H15 -3.46 4.52 2.53; H16 -1.68 4.60 2.60; C17 -3.68 1.92 2.95; H18 -3.69 1.88 4.05; H19 -4.58 2.45 2.60; H20 -3.72 0.90 2.53; Si(s) -1.13 0.94 -0.12; Ni(s) -2.64 2.61 0.23"}, "run_times": ["a search for a fragment's poses with the learned potential PET-MAD (100 atoms): 692 s on 16 vCPUs (AMD EPYC).", "relaxations with a learned potential, and not DFT (100 atoms): 23 s on one shared H100.", "rev-vdW-DF2 relaxation of a slab, 6 runs (80 to 100 atoms): 40 to 506 s each on 16 vCPUs (AMD EPYC, Intel Xeon).", "rev-vdW-DF2 single point on a slab, with a search for lower electronic states, 4 runs (80 to 100 atoms): 38 to 2,155 s each on 16 vCPUs (AMD EPYC, Intel Xeon).", "r²SCAN+rVV10 single point on a slab, with a search for lower electronic states, 2 runs (80 to 100 atoms): 188 to 477 s each on 16 vCPUs (AMD EPYC, Intel Xeon).", "optB88-vdW single point on a slab, with a search for lower electronic states, 2 runs (80 to 100 atoms): 35 to 67 s each on 16 vCPUs (AMD EPYC).", "RPBE single point on a slab, with a search for lower electronic states, 2 runs (80 to 100 atoms): 28 to 60 s each on 16 vCPUs (AMD EPYC, Intel Xeon).", "rev-vdW-DF2 force constants of an adsorbate by finite differences in the DFT code, 4 runs (100 atoms): 642 to 2,235 s each on 16 vCPUs (AMD EPYC, Intel Xeon)."]}